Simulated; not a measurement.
{"formula": "Sr2Pd3Sn4Bi", "space_group": "P-4m2", "property": "Mössbauer parameters", "of": {"nucleus": "119Sn"}, "method": {"name": "r²SCAN", "program": "dft", "known_error": "In our tests its isomer shifts missed 27 measured ones by 0.12 mm/s on average, and its splittings were typically a quarter off, and too large for tin(II)."}, "notes": ["The parameters are for atoms at rest. Velocities are for the γ ray of 23.87 keV. The splitting has the sign of eQVzz, for the excited level's tabulated quadrupole moment Q of −132 mb (Stone, IAEA, INDC(NDS)-0833, 2021). A site's number counts its element's sites in the structure's order.", "The isomer shift is against CaSnO₃ or SnO₂, from the density at the nucleus by a straight line that is fitted to the measured shifts of 27 sites. How well it ranks similar crystals hasn't been tested.", "Spin–orbit coupling is left out, which can move the gradients at and beside Sn and Bi. In our tests it moved some heavy elements' by next to nothing, and Bi's in Bi₂Se₃ by over half."], "structure": {"cell": {"a": 4.642, "c": 11.7}, "sites": [["Sr", "2g", 0, 0.5, 0.265], ["Pd", "1a", 0, 0, 0], ["Pd", "2g", 0, 0.5, 0.621], ["Sn", "1c", 0.5, 0.5, 0.5], ["Sn", "1d", 0, 0, 0.5], ["Sn", "2g", 0, 0.5, 0.844], ["Bi", "1b", 0.5, 0.5, 0]], "relaxed_in": "r²SCAN", "starting_structure": "a calculated one from the Alexandria database"}, "values": {"sites": {"Sn1": {"isomer_shift_mm_per_s": 1.89, "quadrupole_splitting_mm_per_s": 0.97, "Vzz_1e21_V_per_m2": -11.7, "asymmetry": 0, "Vzz_axis": "along c"}, "Sn2": {"isomer_shift_mm_per_s": 1.89, "quadrupole_splitting_mm_per_s": 1.13, "Vzz_1e21_V_per_m2": -13.6, "asymmetry": 0, "Vzz_axis": "along c"}, "Sn3": {"isomer_shift_mm_per_s": 2.15, "quadrupole_splitting_mm_per_s": -1.26, "Vzz_1e21_V_per_m2": 15.1, "asymmetry": 0.11, "Vzz_axis": "at right angles to c"}}, "mean_isomer_shift_mm_per_s": 2.02}, "ground_state": {"method": "r²SCAN", "program": "dft", "energy_above_hull_meV_per_atom": 112, "magnetic_order": "none"}, "notes_on_the_results": {"notes": ["By Löwdin's projections, Sn1's valence shell holds 1.38 s and 2.73 p electrons, of which the p orbital along the axis of Vzz holds 1.05 electrons, and the two across it 0.84 each on average; Sn2's valence shell holds 1.38 s and 2.73 p electrons, of which the p orbital along the axis of Vzz holds 1.06 electrons, and the two across it 0.84 each on average; Sn3's valence shell holds 1.43 s and 2.75 p electrons, of which the p orbital along the axis of Vzz holds 0.79 electrons, and the two across it 0.98 each on average. These counts move charge from anions to cations, so they compare only between sites with like neighbours, and to about 0.03 electron. In our tests such counts followed large changes of a gradient, but not always those of about 10%. In a few test crystals an s electron was worth about +3.6 mm/s of shift, and a p electron −0.4."]}, "run_times": {"this_property": ["r²SCAN single point with electric field gradients, 2 runs (10 atoms): 33 s (768 k-points) and 69 s (1,568 k-points) on 16 vCPUs (Intel Xeon).", "r²SCAN single point (10 atoms, 384 k-points): 94 s on 4 vCPUs (Intel Xeon).", "Together these used 33 vCPU-minutes."]}}